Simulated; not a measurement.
{"formula": "MnPdPtZn", "space_group": "I-4m2", "property": "plasma frequency and Fermi velocity", "method": {"name": "r²SCAN", "program": "The DFT code and BoltzTraP2 26.3.1", "known_error": "In our tests on 28 metals, its plasma frequencies missed the measured ones by 13% in the median and were mostly too high, most of all in the magnets Fe and FeSn, at 1.7 and 2.6 times the measured."}, "notes": ["BoltzTraP2 interpolated the bands from 175 irreducible k-points. The sums over the Fermi surface are at 300 K, without spin–orbit coupling. The plasma frequency is Drude's, unscreened. All electrons are taken to have one mean free path λ, which isn't calculated. Correlations that make electrons heavier are left out.", "These are the figures of the magnetic order that is given, and can change much with that order.", "The remaining notes are on the crystal's structure and ground state.", "r²SCAN can give a metal moments that are too large, or that the real one lacks, and can choose the wrong order."], "values": {"plasma_frequency_eV": 3.42, "rms_fermi_velocity_1e5_m_per_s": 6.47, "resistivity_times_mean_free_path_1e-16_ohm_m2": 28.7, "lowest_plasma_frequency_eV": 3.22, "highest_plasma_frequency_eV": 3.79, "resistivity_times_mean_free_path_along_best_axis_1e-16_ohm_m2": 23.6, "resistivity_times_mean_free_path_along_worst_axis_1e-16_ohm_m2": 32.2}, "structure": {"cell": {"a": 4.066, "c": 6.959}, "sites": [["Mn", "2a", 0, 0, 0], ["Pd", "2c", 0, 0.5, 0.25], ["Pt", "2d", 0, 0.5, 0.75], ["Zn", "2b", 0, 0, 0.5]], "relaxed_in": "r²SCAN", "starting_structure": "a calculated one from the Open Quantum Materials Database"}, "ground_state": {"method": "r²SCAN", "program": "dft", "energy_above_hull_meV_per_atom": 30, "magnetic_order": "antiferromagnetic"}, "notes_on_the_results": {"notes": ["The plasma frequency is 3.22 eV in the ab plane and 3.79 along c, with a root mean square of 3.42. On their own k-mesh, these sums have 0.15 states per eV and atom at the Fermi level.", "The resistivity times λ is 32.2 × 10⁻¹⁶ Ω m² in the ab plane and 23.6 along c, with a harmonic mean of 28.7."]}, "run_times": {"this_property": ["r²SCAN single point with band energies, 3 runs (8 atoms, 720 k-points, spin-polarised): from 21 s (bands at 75 k-points) to 35 s (bands at 320 k-points) on 16 vCPUs (AMD EPYC), summing to 79 s.", "BoltzTraP2, band interpolation and Boltzmann transport, 2 runs (8 atoms, 12 bands): 14 s (175 irreducible k-points) and 15 s (75 irreducible k-points) on 4 vCPUs (AMD EPYC).", "Together these used 23 vCPU-minutes."]}}